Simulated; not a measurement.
{"formula": "Y3Al2", "space_group": "P4/mbm", "property": "relaxed structure and formation energy", "method": {"name": "r²SCAN", "program": "dft", "known_error": "On alloys and other crystals with few anions or none in our tests, it missed measured formation enthalpies by 0.05 eV per atom and volumes by 1.5% on average. Its competing phases and elements may have used any of our builds. Put on one zero, their energies agreed within 0.13 meV per atom in nine of ten, but about one magnetic run in fifty ended in another state."}, "notes": ["A learned potential took the relaxation's first steps, and DFT finished it. No distortion of lower symmetry was looked for, except any that an order of spins or orbitals brings, so the crystal may be unstable against one.", "The hull is built from a list of measured and predicted phases of these elements, in the same method. Most of those were relaxed by a learned potential and then loosely by DFT, which in a few left the potential's cell as it was.", "In our tests the cohesive energies of 22 transition metals missed by 0.4 eV per atom on average, and a compound carries its elements' errors in proportion.", "The states at the Fermi level are averaged over about 0.1 eV.", "A label such as Y1 counts that element's sites, in the structure's order.", "The formation energy is relative to hcp Y (ferromagnetic in r²SCAN, unlike the real metal; the moments lower that metal by about 40 meV per Y atom) and fcc Al."], "values": {"formation_energy_eV_per_atom": -0.372, "energy_above_hull_meV_per_atom": 28, "cohesive_energy_eV_per_atom": 4.28, "band_gap_eV": 0.0, "states_at_fermi_level_per_eV_per_atom": 0.79, "unenhanced_sommerfeld_coefficient_mJ_per_K2_per_mol_of_atoms": 1.87, "density_g_per_cm3": 3.96, "volume_Å3_per_atom": 26.86, "magnetic_order": "none", "dimensions_of_bonding": 3, "is_polar": false, "nearest_neighbours_Å": {"Al–Al": 2.66, "Y–Al": 3.14}, "neighbours": {"Y1": "4 Al at 3.18 Å and 8 Y at 3.62 Å [distorted cuboctahedron]", "Y2": "6 Al (2 at 3.14 and 4 at 3.19 Å) and 4 Y at 3.62 Å", "Al": "1 Al at 2.66 Å and 8 Y (2 at 3.14, 2 at 3.18 and 4 at 3.19 Å)"}, "lowest_mixture_of_other_formulas": [{"formula": "Y2Al", "space_group": "Pnma", "share_of_atoms": 0.6, "formation_energy_eV_per_atom": -0.336, "structure_is_from": "the Materials Project"}, {"formula": "YAl", "space_group": "Pbcm", "share_of_atoms": 0.4, "formation_energy_eV_per_atom": -0.479, "structure_is_by_analogy": true}], "energy_above_that_mixture_meV_per_atom": 21}, "measured": ["Measured on Y3Al2 (phase not stated): density 4.101 g/cm³ (X-ray density).", "Measured on Y3Al2 (P42/mnm): formation enthalpy -234.4 kJ/mol (Calvet calorimetry).", "Measured on Y3Al2 (P42/mnm): formation enthalpy -234.4 kJ/mol, or -0.4859 eV/atom (Calvet calorimetry)."], "structure": {"cell": {"a": 7.95, "c": 4.251}, "sites": [["Y", "2a", 0, 0, 0], ["Y", "4h", 0.1762, 0.6762, 0.5], ["Al", "4g", 0.3818, 0.8818, 0]], "relaxed_in": "r²SCAN", "before_relaxation": {"source": "a calculated one from the Alexandria database", "space_group": "P4/mbm", "cell": {"a": 7.879, "c": 4.309}, "sites": [["Y", "2a", 0, 0, 0], ["Y", "4h", 0.1751, 0.6751, 0.5], ["Al", "4g", 0.3808, 0.8808, 0]]}}, "notes_on_the_results": {"notes": ["The crystal lies 28 meV per atom above another structure of this formula, one built by analogy with a form of Y₃Ga₂, in space group I4/mcm. That structure has a formation energy of −0.400 eV per atom and 26.5 Å³ per atom, and is listed with 40 atoms in its primitive cell. On its own mesh of k-points, that structure's gap is zero in r²SCAN.", "Another structure of this formula, one from the Materials Project in space group P4_2/mnm, lies 25 meV per atom below the crystal.", "No lower state came from starting with parallel or opposed spins."]}, "run_times": {"relaxation_and_ground_state": ["The learned potential PET-MAD, first guess at the structure, which DFT may not use (10 atoms): 10 s on 4 vCPUs (AMD EPYC).", "r²SCAN single point, 8 runs (10 atoms): from 8 s (128 k-points, light settings) to 22 s (128 k-points, spin-polarised, light settings) on 4 vCPUs (Intel Xeon), summing to 2.0 min.", "r²SCAN single point, 8 runs (spin-polarised, light settings): from 7 s to 20 s (both of those: 20 atoms, 64 k-points) on 16 vCPUs, summing to 1.7 min.", "r²SCAN relaxation (10 atoms, 160 k-points, 17 steps): 21 s on 16 vCPUs (Intel Xeon).", "r²SCAN single point with band energies (10 atoms, 160 k-points, bands at 108 k-points): 10 s on 16 vCPUs (Intel Xeon).", "Together these used 44 vCPU-minutes."]}}